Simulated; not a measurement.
{"formula": "CoPdO2", "space_group": "R-3m", "property": "relaxed structure and ground state", "method": {"name": "RPBE", "program": "dft", "in_general": "The crystal is relaxed with density functional theory in a plane-wave PAW code, using RPBE, a GGA functional, with spin. DFT starts from a learned potential's guess (PET-MAD or PET-OMat) where that lies near the starting structure, and from the starting structure too where the guess goes far. A few collinear magnetic orders are tried wherever a moment survives, and the relaxation keeps the starting symmetry unless such an order lowers it. All this is at 0 K, for perfectly ordered crystals, without zero-point energy, spin–orbit coupling, a Hubbard U or long-range dispersion forces."}, "structure": {"cell": {"a": 2.892, "c": 17.982}, "sites": [["Co", "3a", 0, 0, 0], ["Pd", "3b", 0, 0, 0.5], ["O", "6c", 0, 0, 0.387]], "relaxed_in": "RPBE", "starting_structure": "a calculated one from the Materials Project", "before_relaxation": {"space_group": "R-3m", "cell": {"a": 2.863, "c": 17.873}, "sites": [["Co", "3a", 0, 0, 0], ["Pd", "3b", 0, 0, 0.5], ["O", "6c", 0, 0, 0.3875]]}}, "values": {"volume_Å3_per_atom": 10.85, "density_g_per_cm3": 7.55, "formation_energy_eV_per_atom": -0.694, "band_gap_eV": 0.0, "magnetic_order": "none"}, "notes_on_the_results": {"notes": ["Relaxed CoPdO₂: space group R-3m, 4 atoms in the primitive cell, 10.85 Å³ per atom, 7.55 g/cm³", "Neighbours: Co has 6 O at 1.93 Å [CoO₆ octahedron, angles 83 to 97°]. Pd has 2 O at 2.03 Å (180° apart) and 6 Pd at 2.89 Å. O has 3 Co at 1.93 Å and 1 Pd at 2.03 Å. The shortest Co–Co distance is 2.89 Å and Co–Pd 3.43 Å.", "Formation energy: −0.694 eV per atom, from ferromagnetic hcp Co (space group P6_3/mmc), fcc Pd (space group Fm-3m, ferromagnetic in RPBE, unlike the real metal) and O₂ molecules.", "Magnetism: no moments. No lower state came from starting with parallel or opposed spins. The first, coarse run had moments, which died in the relaxation.", "Band gap (RPBE): none, so it is a metal. The density of states at the Fermi level, averaged over about 0.1 eV, is 0.20 per eV per atom."]}, "run_times": {"this_calculation": ["RPBE single point, 21 runs: from 4 s (4 atoms, 256 k-points, spin-polarised) to 18 s (8 atoms, 216 k-points, spin-polarised, light settings) on 4 vCPUs, summing to 3.1 min.", "RPBE relaxation, 2 runs (4 atoms, 1,323 k-points, spin-polarised): 13 s (7 steps) and 16 s (6 steps) on 4 vCPUs.", "RPBE relaxation (4 atoms, 6,125 k-points, 5 steps): 9 s on 16 vCPUs (Intel Xeon).", "RPBE single point with band energies (4 atoms, 1,323 k-points, bands at 582 k-points): 8 s on 4 vCPUs (AMD EPYC).", "Together these used 17 vCPU-minutes."]}}